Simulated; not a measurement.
{"formula": "Sr2Zn2O2TeSe", "space_group": "P3m1", "property": "elastic stiffness", "method": {"name": "r²SCAN, from the stresses under strains of about 1% with the atoms relaxed, at 0 K", "program": "dft", "known_error": "In our tests of r²SCAN on semiconductors and insulators without moments, the bulk modulus was typically 6% from the measured one (167 crystals), and the shear modulus 4%, mostly too high (57)."}, "notes": ["The constants are the independent ones, in Voigt's notation, with x along a and y in the plane of a and b.", "The first three moduli are a polycrystal's, as Hill's means of Reuss's and Voigt's bounds, and they give the sound speeds and the Debye temperature. The hydrostatic bulk modulus is a single crystal's, in the limit of zero pressure. The minimum conductivity is Cahill's estimate of what vibrations alone would carry in the same solid fully disordered, at high temperature, and isn't the crystal's.", "An elastically stable crystal can still have unstable vibrations.", "The values leave out spin–orbit coupling.", "The remaining notes are on the crystal's structure and ground state.", "The gap of an oxide of Zn, Cd, In or tetravalent Sn in r²SCAN is often half the real one.", "With spin–orbit coupling a gap in r²SCAN is usually too narrow, so it needn't be nearer the real one than the gap without."], "values": {"bulk_modulus_GPa": 56.5, "shear_modulus_GPa": 28.8, "young_modulus_GPa": 73.9, "poisson_ratio": 0.28, "elastically_stable": true, "elastic_constants_GPa": {"C11": 107, "C12": 47.3, "C13": 32.1, "C33": 80.6, "C44": 27.2, "C14": 1.5}, "density_g_per_cm3": 5.13, "hydrostatic_bulk_modulus_GPa": 55.5, "bulk_modulus_bounds_GPa": [55.5, 57.5], "shear_modulus_bounds_GPa": [28.6, 29.0], "universal_anisotropy_index": 0.11, "bulk_over_shear_modulus": 1.96, "young_moduli_along_x_y_z_GPa": [81.3, 81.3, 67.2], "linear_compressibilities_along_x_y_z_per_TPa": [4.68, 4.68, 8.68], "longitudinal_sound_speed_km_per_s": 4.3, "transverse_sound_speed_km_per_s": 2.37, "mean_sound_speed_km_per_s": 2.64, "debye_temperature_K": 281, "minimum_lattice_thermal_conductivity_W_per_m_K": 0.64}, "structure": {"cell": {"a": 4.108, "c": 12.067}, "sites": [["Sr", "1a", 0, 0, 0], ["Sr", "1b", "1/3", "2/3", 0.4803], ["Zn", "1c", "2/3", "1/3", 0.2718], ["Zn", "1c", "2/3", "1/3", 0.7916], ["O", "1c", "2/3", "1/3", 0.4283], ["O", "1c", "2/3", "1/3", 0.9483], ["Te", "1a", 0, 0, 0.6977], ["Se", "1b", "1/3", "2/3", 0.198]], "relaxed_in": "r²SCAN", "starting_structure": "a calculated one from the Open Quantum Materials Database"}, "ground_state": {"method": "r²SCAN", "program": "dft", "energy_above_hull_meV_per_atom": 13, "magnetic_order": "none"}, "run_times": {"this_property": ["r²SCAN relaxation in a fixed cell for the elastic constants, 4 runs (8 atoms, 144 k-points): from 17 s (5 steps) to 22 s (4 steps) on 16 vCPUs (AMD EPYC), summing to 78 s.", "r²SCAN relaxation in a fixed cell for the elastic constants (8 atoms, 144 k-points, 2 steps): 15 s on 4 vCPUs (AMD EPYC).", "Together these used 22 vCPU-minutes."]}}